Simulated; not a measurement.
{"formula": "BaCo2Ge2", "space_group": "I4/mmm", "property": "electron–phonon coupling and superconductivity", "method": {"name": "An attempt at harmonic phonons and their coupling to the electrons by linear response in r²SCAN, without spin–orbit coupling, and then at the isotropic Eliashberg equations, with an assumed μ* of 0.13, the conventional value (arXiv:cond-mat/9604124), which we take at the phonons' root mean square energy", "program": "dft", "known_error": "In our tests on 39 superconductors it gave 0.3 to 5.5 times the measured transition temperature, and typically 1.3 times, on 20 its λ was typically 1.5 times the value inferred from experiment, and a few metals that hardly superconduct, or don't, got transitions of up to 12 K."}, "notes": ["The remaining notes are on the crystal's structure and ground state.", "r²SCAN puts the magnetic metals Cr, Fe and Co too low in energy beside many of their compounds, so one that has been made can seem unstable, most of all where that element is among its competing phases.", "r²SCAN can give a metal moments that are too large, or that the real one lacks, and can choose the wrong order."], "caution": "Some of these results are doubtful; see the notes after them.", "values": {"electron_phonon_coupling_lambda": null, "superconducting_temperature_K": null}, "structure": {"cell": {"a": 4.107, "c": 11.963}, "sites": [["Ba", "2a", 0, 0, 0], ["Co", "4d", 0, 0.5, 0.25], ["Ge", "4e", 0, 0, 0.3439]], "relaxed_in": "r²SCAN", "starting_structure": "a calculated one from the Materials Project"}, "ground_state": {"method": "r²SCAN", "program": "dft", "energy_above_hull_meV_per_atom": 53, "magnetic_order": "antiferromagnetic"}, "notes_on_the_results": {"notes": ["No value is given. The ground state has moments, which a run in PBEsol didn't keep, and this calculation is of the crystal without them.", "The run's numbers follow all the same. They may be far off.", "The DFT code relaxed the crystal again in r²SCAN, where its volume is 3.0% smaller and its cell's proportions change by 6%. Linear response gave its harmonic phonons and their coupling to the electrons, on a mesh that stands for a supercell 11 Å wide. The electrons' smearing of 0.4 eV, with which the phonons were calculated, can hide a weak charge-density wave. For the sums over the Fermi surface, the phonons and their coupling were interpolated onto a much denser mesh.", "Coupling: λ = 0.12, with 0.29 states per eV per atom at r²SCAN's Fermi level. The phonons that couple have a logarithmic mean of 15.5 meV and a root mean square of 19.8 meV, so λ⟨ω²⟩ = 49 meV². That product goes inversely as the mass of the atoms that move, so it weighs light atoms most, and compares the strength of scattering only between crystals of like masses. The highest phonon is 37.5 meV.", "Phonons under 14.4 meV give half of λ. By wavevector, the 38% of the zone that couples most strongly gives half. The three lowest of the 15 branches give 25%. By the atoms that move, Ba gives 0.03, Co gives 0.04 and Ge gives 0.05.", "Transition: the isotropic Eliashberg equations give none down to 0.1 K with an assumed repulsion of μ* = 0.13, or even 0.10.", "The coupling makes the electrons 1 + λ = 1.12 times as heavy, and with that their heat capacity over the temperature is γ = 3.78 mJ/(mol K²) per formula unit. The bands alone give a plasma energy of E = 2.8 eV and a Fermi speed of v = 0.45 × 10⁶ m/s, in the mean over directions. With no isotropic transition, no gap, penetration depth or coherence length is given.", "With an eighth of the points on the mesh for the Fermi surface, λ comes out 1% lower. The full mesh's density of states is within 3% of the converged one. The phonons' own mesh wasn't refined. At q = (0.5, 0, 0.5) in the reciprocal axes of the cell that is given, where a distortion would double the primitive cell, the phonons are merely interpolated, so an instability there could be missed.", "The remaining notes are on the crystal's structure and ground state.", "In its magnetic order, a distortion strains the crystal by up to 0.6%, which is averaged out in the structure that is given."]}, "run_times": {"this_property": ["r²SCAN single point, 2 runs (5 atoms): 5 s (100 k-points) and 12 s (972 k-points) on 4 vCPUs.", "r²SCAN relaxation (5 atoms, 400 k-points, 6 steps): 11 s on 4 vCPUs (AMD EPYC).", "r²SCAN DFPT electron–phonon coupling with its ground state, Boltzmann resistivity and Eliashberg equations (5 atoms, 432 k-points, 16-point q-mesh, 8,192-point fine k- and q-mesh): 59 min on 16 vCPUs (AMD EPYC).", "Together these used 16 vCPU-hours."]}}